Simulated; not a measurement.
{"formula": "La4Ni3O8", "space_group": "I4/mmm", "property": "thermal expansion", "method": {"name": "the quasi-harmonic approximation to first order (Grüneisen's relation), by finite displacements in r²SCAN+U", "program": "The DFT code for the forces and stresses, with our own scripts for the phonons and their sums", "known_error": "In our test of r²SCAN on 31 insulators without moments, mostly simple and all bonded in three dimensions, which left out unsettled results, the mean coefficient near 300 K was typically 9% from the measured one, and nine in ten were within 20%."}, "notes": ["Wavevectors q are in the reciprocal axes of the conventional cell.", "The remaining notes are on the crystal's structure and ground state.", "In our tests on oxides, the gap in r²SCAN with a U missed measured ones by 0.5 eV on average, and was about as often too wide as too narrow.", "r²SCAN+U can choose the wrong magnetic order, or give one to a crystal that really has none."], "caution": "The crystal's structure or ground state is in some doubt; see the notes after the results.", "structure": {"cell": {"a": 4.026, "c": 25.648}, "sites": [["La", "4e", 0, 0, 0.2993], ["La", "4e", 0, 0, 0.4339], ["Ni", "2a", 0, 0, 0], ["Ni", "4e", 0, 0, 0.1196], ["O", "4c", 0, 0.5, 0], ["O", "4d", 0, 0.5, 0.25], ["O", "8g", 0, 0.5, 0.1252]], "relaxed_in": "r²SCAN+U (U = 2.4 eV on Ni)", "starting_structure": "a measured one from the Crystallography Open Database"}, "values": {"mean_linear_expansion_at_300_K_1e-6_per_K": null}, "measured": ["The measured bulk modulus is 134 GPa, at room temperature, by x-ray diffraction under pressure, on a polycrystal (Cheng et al., Physical Review Letters, 2012)."], "ground_state": {"method": "r²SCAN+U", "program": "dft", "energy_above_hull_meV_per_atom": 122, "magnetic_order": "antiferromagnetic"}, "notes_on_the_results": {"notes": ["The expansion isn't settled, since its wavevectors have to be checked by a finer set, which would probably take longer than a run is given here. The numbers that follow may be far off, and aren't counted as results. The phonons are frozen waves at 3 special wavevectors, in supercells of up to 60 atoms, with the crystal pulled and pushed by up to 0.8%. The wavevectors were chosen from the lattice alone, since none of the learned potentials could guide the choice.", "At 300 K the mean linear coefficient is 11.9 × 10⁻⁶/K: 9.7 across c and 16.2 along c. The mean coefficient is 6.5 at 100 K, 10.4 at 200 K, 12.5 at 400 K, 12.9 at 500 K, 13.2 at 700 K and 13.3 at 1000 K, and averages 13.0 from 300 to 1000 K. By 1300 K its length along an axis has changed by over 1.7%, beyond which this first-order theory isn't trusted. At face value, and if the crystal stays solid, it gives 13.4 at 1300 K. The modes and the stiffness are kept as at 0 K, so above 300 K a real crystal's coefficient usually rises further than these do.", "At 300 K the coefficient is the mean Grüneisen parameter, 1.90, times the heat capacity, 2.55 J/(K cm³), over three times the bulk modulus, 135.8 GPa by Reuss's bound, all at the volume that zero-point motion gives at 0 K. The first two multiply to the thermal pressure coefficient, by which the pressure rises at fixed volume: 4.84 MPa/K. The full quasi-harmonic approximation, which lets the crystal soften as it swells, gives 12.7 × 10⁻⁶/K, and in insulators tends to overshoot. Here the full approximation takes each frequency as a straight line in the strain. In our test on seven cubic crystals, a fifth to a third of its rise over the first-order value came from that simplification.", "The lowest third of the modes, at 117 cm⁻¹ on average and with 67% of their kinetic energy on La, have a Grüneisen parameter of 2.11, and add 5.0 × 10⁻⁶/K to the mean coefficient. For the middle third (238 cm⁻¹ on average, 57% on O, which may mix unlike modes) those are 2.02 and 4.4, and for the highest (431 cm⁻¹, 94% on O) 1.46 and 2.5. Each parameter may be off by 0.4 or more. No mode at these wavevectors has a negative Grüneisen parameter.", "If the cell were held, the thermal pressure would grow by 4.86 across c and 4.82 along c, in MPa/K. The compliances that turn that into strain, at the volume of 0 K, are S₁₁ + S₁₂ = 2.76, S₁₃ = −0.76 and S₃₃ = 4.90 per TPa.", "Zero-point motion changes the static crystal's volume by +0.69%, and warming to 300 K by a further +0.69%, which makes 14.05 Å³ per atom. That takes the bulk modulus from the static crystal's 139.5 GPa to 132.1. The heat capacity at 300 K is 21.4 J/(K·mol of atoms) at constant volume, and 21.9 at constant pressure.", "The calculated modes' frequencies follow, in cm⁻¹ at the volume of 0 K, with each one's Grüneisen parameter under an even pressure in brackets. At q = (1/4, 1/4, 0), which stands for 25.0% of the zone: 53 (3.17), 64 (2.32), 75 (2.33), 91 (2.57), 91 (2.89), 106 (1.13), 110 (1.30), 124 (2.21), 127 (1.80), 131 (2.70), 145 (1.63), 150 (2.19), 154 (1.40), 165 (1.27), 172 (3.20), 172 (3.21), 192 (3.24), 196 (1.40), 211 (1.52), 211 (2.36), 213 (1.52), 233 (2.20), 234 (1.46), 251 (2.01), 258 (1.68), 267 (1.98), 271 (2.03), 281 (2.04), 287 (1.69), 293 (1.60), 295 (1.75), 318 (1.57), 345 (1.36), 374 (1.34), 374 (1.24), 402 (2.04), 402 (2.03), 408 (1.16), 429 (1.25), 430 (2.00), 507 (1.06), 519 (0.99), 530 (1.44), 536 (1.47), 587 (1.16). At q = (1/4, 1/4, 1), which stands for 25.0% of the zone: 58 (1.97), 74 (2.47), 79 (2.39), 89 (1.31), 91 (2.54), 91 (2.94), 114 (2.51), 116 (0.71), 123 (2.59), 135 (2.44), 149 (1.52), 150 (2.10), 153 (0.99), 172 (1.53), 172 (3.16), 172 (3.23), 194 (2.96), 194 (1.41), 206 (2.88), 209 (1.48), 215 (1.61), 233 (1.43), 237 (2.26), 248 (1.76), 266 (1.67), 269 (1.72), 274 (1.87), 275 (2.21), 279 (1.76), 288 (1.99), 310 (1.50), 320 (1.56), 333 (1.48), 374 (1.34), 388 (1.16), 399 (1.21), 2 × 402 (2.04), 430 (2.00), 434 (1.25), 505 (1.01), 520 (1.00), 531 (1.44), 536 (1.47), 582 (1.20). At q = (1/4, 1/4, 1/2), which stands for 50.0% of the zone: 56 (2.38), 68 (2.48), 75 (2.40), 91 (2.55), 91 (2.92), 100 (1.21), 112 (1.32), 120 (2.03), 124 (2.37), 134 (2.45), 147 (1.56), 150 (2.14), 154 (1.15), 169 (1.45), 172 (3.19), 172 (3.21), 193 (3.13), 195 (1.41), 208 (2.60), 210 (1.49), 214 (1.58), 233 (1.45), 235 (2.19), 250 (1.90), 261 (1.68), 270 (1.95), 273 (2.05), 277 (1.70), 280 (1.99), 292 (1.83), 303 (1.56), 319 (1.56), 339 (1.42), 374 (1.34), 381 (1.20), 2 × 402 (2.04), 405 (1.18), 430 (2.00), 432 (1.25), 506 (1.04), 520 (0.99), 530 (1.44), 536 (1.47), 584 (1.18).", "In DFT the crystal has no imaginary mode at the wavevectors that were calculated for these numbers, at the volume that it has at rest. But in the learned potential PET-OMat, which relaxes the structure in place of DFT, the crystal has an imaginary mode of 42i cm⁻¹ at rest or under a slight strain. None of the distortions that DFT tried, which a separate search in learned potentials chose and which were frozen in with nothing relaxed, lowers its energy by as much as 0.3 meV per atom. If it has a very soft mode after all, so few wavevectors miss what that adds. Left out are defects, melting and other changes of phase, and any anharmonicity beyond the modes' shift with strain. The spins are held in their order of 0 K at every temperature, so the change of volume as that order is lost, as in Invar, is left out too, as is their heat capacity. Heat's excitation of an ion's low-lying d or f levels isn't calculated, so where such levels are unequally filled the axes can be far off.", "A separate calculation of its harmonic spectrum, by frozen waves, found no imaginary mode at its own wavevectors.", "The remaining notes are on the crystal's structure and ground state.", "The lowest calculated mixture of competing phases rests on the fitted energy of Ni, with which that metal's compounds are usually off by 0.1 eV for each of its atoms, and seldom by over 0.3. Alloys and other metal-rich compounds of Ni are left out in r²SCAN+U, and one of them might lower the mixture."]}, "run_times": {"this_property": ["The learned potential PET-OMat, relaxation, and quasi-harmonic phonons in supercells (15-atom unit cell): 1.8 min on 4 vCPUs (AMD EPYC).", "The learned potential PET-OMat, search for soft phonons and shears in small supercells, with nothing relaxed (30-atom unit cell, 4 irreducible q-points): 32 s on 4 vCPUs (AMD EPYC).", "The learned potential PET-MAD, search for soft phonons and shears in small supercells, with nothing relaxed (30-atom unit cell, 4 irreducible q-points): 40 s on 4 vCPUs (AMD EPYC).", "r²SCAN+U single point, 137 runs (spin-polarised): from 22 s (30 atoms, 128 k-points) to 16 min (60 atoms, 72 k-points) on 16 vCPUs, summing to 13 h.", "Together these used 214 vCPU-hours."]}}